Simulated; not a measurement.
{"fragment": "F", "formula": "F", "covered_by": "C*, 4 in the cell, or 3.9 a nm²", "face": "Ru(0001)", "about": "Part of a network of reactions for the thermal atomic layer deposition of Ru on itself. The slab was cut from the crystal at rev-vdW-DF2's lattice (a = 2.711, c = 4.276 Å), and is 6.4 Å thick, with its lowest 50% of atoms held. In rev-vdW-DF2's tests of this slab with Cl, CO and an adatom, a finer k-mesh than the energies' moved an energy of adsorption by up to 0.01 eV (0.5%), a wider cell (where the site was the same) by 0.01 eV (0.6%), and more held layers by 0.07 eV (3.3%), where the percentages are of those energies' mean size.", "method": "Plane-wave PAW DFT in our DFT code. rev-vdW-DF2 made the structures and vibrations, from starts that learned potentials proposed, and r²SCAN+rVV10, optB88-vdW and RPBE are single points on those structures. optB88-vdW is close kin to rev-vdW-DF2, so their agreement shows little. RPBE has no dispersion, so it binds large fragments too weakly, to the slab and to each other. A star marks what is adsorbed. Energies are electronic, with no zero-point energy unless they say so. PET-MAD ran with D3 dispersion. The slab is Ru64, with its lowest 32 atoms held, in a cell of 1.02 nm² by 22.5 Å, with a dipole correction. Its k-mesh is 2×2 shifted for structures and 3×3 shifted for energies, which are extrapolated from a Gaussian smearing of 0.2 eV. Each energy had a search for lower electronic states. rev-vdW-DF2's also tested for a magnet, and the other methods have spin only where it found one. In a bond or a structure the slab's atoms are marked (s) and the layer's (l), and z is from the slab's highest atom under the layer alone. Atoms count as bonded within 1.22 times the sum of their covalent radii plus 0.1 Å, and hollows of different stacking aren't told apart. Wavenumbers are with the slab held still, so by the reduced mass the stretch of a bond to one of its atoms is too low, by up to about half where that atom is much the lighter. The layer is held still too, so the stretch of a heavy atom's bond to one of its light atoms can be several times too low. The layer's copies are spectators, and whatever the equation names is added to them. Every structure has that same count, which stay whole on the slab but are arranged anew, and its energy is taken against the layer alone, as its own search arranged it, which needn't be the lowest way. What is added can squeeze the spectators into the rest of a small cell, which can cost more than on a wide face at this coverage. Only a metal atom that is added, bare or in a complex, may bond to spectators, and not if one of its ligands is their like. Any other bond to one counts as another species, and so as another step. Whether such a layer would form, or last at a process's temperature, isn't tested here.", "the_layer_alone_in_rev-vdW-DF2": {"copies_by_their_bonds": {"C to 3 Ru": 4}}, "known_errors": ["Against 9 binding energies of H, O and small molecules on Ru, Rh and Ir, derived from measurements, the mean absolute error was 0.33 eV (29% of the mean size) in rev-vdW-DF2, 0.49 (43%) in r²SCAN+rVV10, 0.33 (29%) in optB88-vdW and 0.29 (25%) in RPBE. In rev-vdW-DF2, all of them were too strong. RPBE's error is mostly that of NH₃ and two alkanes, which it binds too weakly or not at all. In rev-vdW-DF2, 7 differences between them of over 0.2 eV (0.61 on average) were 25% off, and 100% had the right sign. So rev-vdW-DF2 missed our pass mark (0.2 eV and 25%, with differences under 50% off and 85% right in sign). Trends between faces are barely tested. No measured case had a halogen, a precursor or a large ligand, or was on Mo or a compound.", "That check is of clean faces. Among spectators only two values were checked, water's binding among O on Ru and CO's barrier to burning among O on Rh (with 0.44 of a layer, against the measured 0.5), and the mean absolute error was 0.18 eV (20% of the mean size) in rev-vdW-DF2, 0.33 (37%) in r²SCAN+rVV10, 0.18 (21%) in optB88-vdW and 0.27 (30%) in RPBE. These are too few for a pass.", "A lower arrangement may exist. A fragment that is no step's reactant has seldom had such a start.", "Of 161 random states and tops on covered faces, a search twice as long from another seed found one lower by over 0.1 eV for 29 (18%), by 1.12 eV at most, and only a higher one for 25. It found one for 1 of the 2 that had none.", "In 14 random cases with no spin in the narrower cells, VASP's r²SCAN+rVV10 gave the saddles' heights over their two ends within 0.008 eV of this program's on average (1.0% of their mean size), and 0.04 eV at worst."], "search": "The learned potential PET-MAD relaxed 56 starts, and then 32 changes to the lowest. Another learned potential relaxed the lowest again. DFT relaxed 5 of the proposed structures.", "reaction": "F(g) → F*", "its_energy_eV": {"covered": {"rev-vdW-DF2": -4.0, "r²SCAN+rVV10": -3.94, "optB88-vdW": -3.97, "RPBE": -3.44, "range": "0.56 eV, 15% of their mean size (0.06 eV without RPBE)", "signs": "agree"}, "clean": {"rev-vdW-DF2": -4.28, "r²SCAN+rVV10": -4.22, "optB88-vdW": -4.25, "RPBE": -3.74}}, "rise_from_the_clean_face_eV": {"rev-vdW-DF2": 0.28, "r²SCAN+rVV10": 0.28, "optB88-vdW": 0.28, "RPBE": 0.3, "range": "0.02 eV, 7% of their mean size (0.00 eV without RPBE)", "signs": "agree"}, "in_rev-vdW-DF2": {"bonded": "F to 3 Ru", "bonded_on_the_clean_face": "F to 3 Ru", "bonds_to_the_slab_Å": {"F1–Ru(s)": [2.2, 2.28, 2.28]}, "bader_charge_e": -0.62, "work_function_eV": {"the_layer_alone": 5.69, "with_it": 5.82}, "wavenumbers_cm-1": "127 129 364", "to_the_nearest_spectators_Å": ["F1–C(l) 3.31", "F1–C(l) 3.32", "F1–C(l) 4.08"], "structure_Å": "F1 0.00 0.00 1.64; Ru(s) 0.12 -1.58 0.00; Ru(s) -1.18 0.68 -0.09; Ru(s) 1.43 0.68 0.00; C(l) 2.88 1.51 1.02; C(l) 0.13 -3.26 1.02; C(l) -3.94 -0.87 1.02"}, "run_times": ["a search for a fragment's layers with the learned potential PET-MAD (84 atoms): 787 s on 16 vCPUs (AMD EPYC).", "anneals by molecular dynamics, and relaxations with a learned potential, and not DFT (68 atoms): 75 s on one shared H100.", "relaxations with a learned potential, and not DFT, 2 runs (68 to 69 atoms): 1 s each on one shared H100.", "rev-vdW-DF2 relaxation of a slab in our DFT code, 10 runs (68 to 69 atoms): 25 to 66 s each on 16 vCPUs (AMD EPYC, Intel Xeon).", "rev-vdW-DF2 single point on a slab in our DFT code, with a search for lower electronic states, 3 runs (68 to 69 atoms): 25 to 287 s each on 16 vCPUs (AMD EPYC).", "a search for a fragment's poses with the learned potential PET-MAD (65 atoms): 40 s on 16 vCPUs (AMD EPYC).", "a search for a fragment's poses among spectators with the learned potential PET-MAD (69 atoms): 133 s on 16 vCPUs (Intel Xeon).", "r²SCAN+rVV10 single point on a slab in our DFT code, with a search for lower electronic states, 2 runs (68 to 69 atoms): 135 to 207 s each on 16 vCPUs (AMD EPYC).", "optB88-vdW single point on a slab in our DFT code, with a search for lower electronic states, 2 runs (68 to 69 atoms): 33 to 73 s each on 16 vCPUs (AMD EPYC, Intel Xeon).", "RPBE single point on a slab in our DFT code, with a search for lower electronic states, 2 runs (68 to 69 atoms): 31 to 34 s each on 16 vCPUs (AMD EPYC).", "rev-vdW-DF2 force constants of an adsorbate by finite differences in our DFT code (69 atoms): 127 s on 16 vCPUs (Intel Xeon)."]}